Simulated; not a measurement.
{"formula": "CaIr2Al2", "space_group": "P4/mbm", "property": "electric field gradients and quadrupole couplings", "method": {"name": "r²SCAN", "program": "dft", "known_error": "These runs use's own PAW data, which differ from the ground state's."}, "notes": ["The gradients are for atoms at rest. Vzz is the tensor's principal value of largest size. A coupling is the size of eQVzz/h, for the isotope's tabulated quadrupole moment Q (Stone, IAEA, INDC(NDS)-0833, 2021).", "Spin–orbit coupling is left out, which can move the gradients at and beside Ir. In our tests it moved some heavy elements' by next to nothing, and Bi's in Bi₂Se₃ by over half."], "caution": "Some of these results are doubtful; see the notes after them.", "values": {"sites": {"Ca": {"Vzz_1e21_V_per_m2": 6.68, "asymmetry": 0.0, "isotope": "43Ca", "quadrupole_coupling_size_MHz": 6.59, "highest_NQR_line_MHz": 1.41}, "Ir": {"Vzz_1e21_V_per_m2": -36.2, "asymmetry": 0.33, "Vzz_axis": "along c (towards a neighbouring Ir)", "isotope": "191Ir", "quadrupole_coupling_size_MHz": 713, "highest_NQR_line_MHz": 363}, "Al": {"Vzz_1e21_V_per_m2": -1.26, "asymmetry": 0.07, "isotope": "27Al", "quadrupole_coupling_size_MHz": 4.46, "highest_NQR_line_MHz": 1.34}}}, "structure": {"cell": {"a": 7.481, "c": 2.866}, "sites": [["Ca", "2a", 0, 0, 0], ["Ir", "4h", 0.1638, 0.6638, 0.5], ["Al", "4g", 0.3716, 0.8716, 0]], "relaxed_in": "r²SCAN", "starting_structure": "a calculated one from the Alexandria database"}, "ground_state": {"method": "r²SCAN", "program": "dft", "energy_above_hull_meV_per_atom": 45, "magnetic_order": "none"}, "notes_on_the_results": {"notes": ["By Löwdin's projections in the DFT code, Ir's d orbitals hold 8.22 electrons, and dxy + dx²−y² − (dxz + dyz)/2 − dz² is +0.15, with z along the axis of Vzz. These counts move charge from anions to cations, so they compare only between sites with like neighbours, and to about 0.03 electron. A positive imbalance makes Vzz more positive, but uneven p orbitals, which aren't counted, often outweigh it.", "The gradient at Ir is less sure than the known error says.", "At Ca and Al, a coarser mesh of k-points may change the gradient by up to a quarter, or by 0.04 × 10²¹ V/m² where it is small.", "The remaining notes are on the crystal's structure and ground state.", "Another structure of this formula, one from OQMD in space group P4/nmm, lies 14 meV per atom below the crystal."]}, "run_times": {"this_property": ["r²SCAN single point with electric field gradients (10 atoms, 2,432 k-points): 76 s on 4 vCPUs (Intel Xeon).", "r²SCAN single point with electric field gradients on a coarser k-mesh as a check (10 atoms, 1,080 k-points): 41 s on 4 vCPUs (Intel Xeon).", "r²SCAN single point (10 atoms, 550 k-points): 23 s on 4 vCPUs (Intel Xeon).", "Together these used 9.3 vCPU-minutes."]}}